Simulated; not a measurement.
{"formula": "Zr6MnSb2", "space_group": "P-62m", "property": "Mössbauer parameters", "of": {"nucleus": "121Sb"}, "method": {"name": "r²SCAN", "program": "dft", "known_error": "In our tests its isomer shifts missed 16 measured ones by 0.5 mm/s on average, and its quadrupole couplings missed 83 measured ones of various elements, three of them Sb's, by 10% in the median."}, "notes": ["The parameters are for atoms at rest. Velocities are for the γ ray of 37.13 keV. The coupling is eQVzz, for the ground level's tabulated quadrupole moment Q of −543 mb (Stone, IAEA, INDC(NDS)-0833, 2021).", "The hyperfine field rests on the calculated magnetic order, leaves out its orbital and dipolar parts, and isn't given as a value. At Sb in Pd₂MnSb it was 15% too large (Phys. Rev. C 13, OSTI 7362589).", "The isomer shift is against InSb, from the density at the nucleus by a straight line that is fitted to the measured shifts of 16 sites. In our tests that line put InSb itself at +0.47 mm/s, and not at zero. How well it ranks similar crystals hasn't been tested.", "Spin–orbit coupling is left out, which can move the gradients at and beside Sb. In our tests it moved some heavy elements' by next to nothing, and Bi's in Bi₂Se₃ by over half.", "The gradients are those of the magnetic state, whose order, uneven filling of the orbitals or slight distortion can give a site a gradient or an asymmetry that the structure's symmetry forbids.", "The remaining notes are on the crystal's structure and ground state.", "r²SCAN can give a metal moments that are too large, or that the real one lacks, and can choose the wrong order."], "structure": {"cell": {"a": 7.754, "c": 3.773}, "sites": [["Zr", "3f", 0.4022, 0, 0], ["Zr", "3g", 0.7575, 0, 0.5], ["Mn", "1a", 0, 0, 0], ["Sb", "2d", "1/3", "2/3", 0.5]], "relaxed_in": "r²SCAN", "starting_structure": "a calculated one from the Open Quantum Materials Database"}, "values": {"sites": {"Sb": {"isomer_shift_mm_per_s": 2.14, "quadrupole_coupling_mm_per_s": -0.99, "Vzz_1e21_V_per_m2": 2.25, "asymmetry": 0.04, "Vzz_axis": "along c", "contact_hyperfine_field_T": null}}}, "ground_state": {"method": "r²SCAN", "program": "dft", "energy_above_hull_meV_per_atom": 0, "magnetic_order": "antiferromagnetic"}, "notes_on_the_results": {"notes": ["At Sb the calculation gives a contact hyperfine field of size 2.3 T.", "By Löwdin's projections, Sb's valence shell holds 1.48 s and 3.79 p electrons, of which the p orbital along the axis of Vzz holds 1.24 electrons, and the two across it 1.28 each on average. These counts move charge from anions to cations, so they compare only between sites with like neighbours, and to about 0.03 electron. In our tests an imbalance of under 0.2 electron followed the gradient poorly. In a few test crystals an s electron was worth about −19 mm/s of shift, and a p electron +1."]}, "run_times": {"this_property": ["r²SCAN single point with electric field gradients, 2 runs (18 atoms, spin-polarised): 52 s (240 k-points) and 2.4 min (504 k-points) on 16 vCPUs (AMD EPYC).", "r²SCAN single point (18 atoms, 312 k-points, spin-polarised): 2.9 min on 16 vCPUs (AMD EPYC).", "Together these used 99 vCPU-minutes."]}}